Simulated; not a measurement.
{"film": "amorphous Ga–Zn oxide (Ga:Zn = 1:5)", "defect": "one added H", "method": "Plane-wave PAW DFT in VASP 6.6.1, with the potentials In_d, Ga_d_GW, Zn, O and H, at 450 eV, in a periodic amorphous cell of about 72 metal atoms, made self-consistent at the one k-point (¼, ¼, ¼). Each run begins with a rough one in PBEsol, which in a charged cell gives a BRMIX warning, as it starts from neutral atoms. Every run is a single point at a structure that r²SCAN relaxed in our DFT code, in a cell that a learned potential had quenched. A defect's structure is a minimum from a search about one site. It needn't be the lowest there, nor its charge the stable one. The cell has one defect for about 100 O, and a uniform background cancels any charge. Its O are matched to the perfect film's by the least movement, which also names any vacant site, and a distance from the defect is from the nearest of that site and its H. r²SCAN and LAK are meta-GGAs, and HSE06 is a screened hybrid. A quadrupole coupling, as NMR sees it, is C_Q = eQV_zz/h, where V_zz is the largest principal value in size of the electric field gradient at the nucleus, with the atoms at rest and no spin. η is that tensor's asymmetry, from 0 to 1, and near 1 the sign of C_Q means little. Q is 2.85783 for ²H, −25.58 for ¹⁷O, 772 for ¹¹⁵In, 107 for ⁷¹Ga and 122 for ⁶⁷Zn, in mb (Pyykkö, Mol. Phys. 116, 1328, 2018), the last good to 8%. The cores are frozen, so their polarisation is left out. The atoms described are any H, any hydroxyl's O, the nearest metal to any H on metal and, where electrons are trapped, the nearby metal or pair of metals whose spheres gain most s electrons in r²SCAN. Beside an H, those must also match the metals that hold the electrons in our DFT code. If that leaves no O or no metal, the most changed one is added, which is that within 4 Å whose 1s level the defect moves most, up or down. In, Ga and Zn count as bonded to O within 2.65, 2.35 and 2.5 Å, and to H within 2.45, 2.2 and 2.25, and H to O within 1.3.", "film's_making": "The film is modelled by 7 cubic, periodic and stoichiometric cells of 150 atoms, with no surface and no hydrogen of their own. A learned potential cooled each from a melt, at 30 K/ps from 1,900 to 700 K, at no pressure. Most compositions were cooled more slowly, but those like this one then tend to crystallise. 1 more of this film's cells was dropped for beginning to crystallise. r²SCAN relaxed the cells to zero pressure, though a cube keeps a shear stress of about 1 GPa, and aged them: it put a vacancy (neutral, and +2) or a proton at each O, or a hydride beside each metal atom, relaxed, undid that and relaxed again, and kept any form that was over 0.04 eV lower with no O–O or metal–metal bond. A wider search can still find lower ones. A sputtered or ALD film isn't made so, and its structure may differ.", "known_errors": "Against PySCF's r²SCAN with all electrons in 11 small molecules, the gradients at In, Ga and Zn were on average 10 to 12% too small with the usual potentials, and 2 to 4% with semicore ones, which free the next s and p shells. With either they were about 4% too small at O, and 3% too large at H. In four cells of amorphous InGaZnO₄, semicore potentials raised In's by 10%, Ga's by 9% and Zn's by 4%. No value here is corrected for that. In five defects' cells with the usual potentials, a cutoff of 600 eV or four k-points moved an element's in r²SCAN by under 1% on average. No larger cell was tried, and no second code has repeated a film.", "lab_check": "Against seven measured couplings of Zn, Ga and O in crystalline oxides and hydroxides, r²SCAN's median miss was 20%, which misses our bar of 15%, LAK's 20% and HSE06's 18%. r²SCAN's were 20 to 26% too small at three Ga, 43% at the one Zn, and up to 17% too large at three O. With semicore potentials, which we tried afterwards, its median miss was 18%. We found none at In or H, or in a film.", "series": "Quadrupole couplings: added H atoms in amorphous Ga–Zn oxide (Ga:Zn = 1:5)", "cell": {"name": "cell 5, site 81", "atoms_with_no_defect": "Ga12 Zn60 O78", "side_Å": 12.34, "film's_density_g/cm³": 5.27}, "charge": "−1", "hydrogen_is": "H on metal", "atoms_within_4_Å_of_the_defect_or_described_below,_by_their_numbers_in_this_cell,_xyz_in_Å": "H 150: 0.00 0.00 0.00; Zn 27: -0.81 0.82 -1.20; Zn 35: 0.19 -1.73 0.01; Zn 37: 2.00 0.45 -0.86; O 100: 1.19 2.08 -0.19; O 132: -1.79 -1.92 0.32; O 91: 2.24 -1.43 -0.39; O 130: -1.10 -1.00 -2.32; Zn 48: -2.50 -0.32 1.14; O 139: -2.50 1.24 -0.10; O 141: 0.77 -2.24 1.91; O 81: -1.60 0.08 2.80; O 127: 1.83 0.22 -2.85; Zn 51: 1.29 2.77 1.60; Zn 30: -0.50 -1.47 3.13; O 143: -0.75 1.56 -3.04; Zn 25: 0.64 -1.30 -3.23; Zn 67: 2.74 -1.73 1.48; Zn 55: -2.48 -2.11 -1.52; O 76: 0.26 -3.43 -1.06; Zn 29: -2.55 2.87 0.95; O 145: 0.85 1.87 3.43", "about_this_form": ["This form came from a search for H on metal, which usually isn't the lowest at this charge: in r²SCAN a hydroxyl beside a metal–metal bond is often lower."], "nuclei": [{"nucleus": "²H of atom 150", "is": "an H on metal", "neighbours_(and_how_many_O_each_metal_has)": "Zn at 1.67 Å (3 O), Zn at 1.74 Å (4 O), Zn at 2.22 Å (4 O); nearest O at 2.41 and 2.65 Å", "C_Q_MHz": {"r²SCAN": 0.052, "LAK": 0.053, "HSE06": 0.054}, "η": {"r²SCAN": 0.26, "LAK": 0.26, "HSE06": 0.25}}, {"nucleus": "¹⁷O of atom 100", "is": "the most changed O within 4 Å", "neighbours_(and_how_many_O_each_metal_has)": "Zn at 1.92 Å (4 O), Zn at 1.94 Å (4 O), Zn at 1.98 Å (4 O)", "from_the_defect_Å": 2.41, "in_the_perfect_film": "Zn at 1.98 Å (4 O), Zn at 1.99 Å (4 O), Zn at 2.02 Å (4 O), Zn at 2.27 Å (4 O)", "moved_from_there_Å": 0.38, "in_the_perfect_film_in_r²SCAN": {"C_Q_MHz": 3.85, "η": 0.61}, "C_Q_MHz": {"r²SCAN": -3.03, "LAK": -2.88, "HSE06": -3.14}, "η": {"r²SCAN": 0.34, "LAK": 0.25, "HSE06": 0.39}}, {"nucleus": "⁶⁷Zn of atom 27", "is": "the nearest metal to an H on metal", "neighbours": "O at 1.98, 2.05 and 2.16 Å; H at 1.67 Å; nearest metal Zn at 2.85 Å", "from_the_defect_Å": 1.67, "in_the_perfect_film": "O at 1.99, 2.02, 2.03 and 2.14 Å; nearest metal Zn at 2.88 Å", "moved_from_there_Å": 0.32, "in_the_perfect_film_in_r²SCAN": {"C_Q_MHz": 19.4, "η": 0.34}, "C_Q_MHz": {"r²SCAN": -22.6, "LAK": -23.3, "HSE06": -23.8}, "η": {"r²SCAN": 0.64, "LAK": 0.65, "HSE06": 0.63}}], "other_atoms_within_4_Å": {"columns": "the atom (and its neighbours), its distance from the defect in Å, C_Q in MHz in the perfect film in r²SCAN, the same here in r²SCAN, LAK and HSE06, and η here in r²SCAN", "rows": ["Zn 35 (4 O and 1 H, was 4 O) 1.74 26.3 13.4 14.0 14.0 0.64", "Zn 37 (4 O and 1 H, was 4 O) 2.22 24.6 -24.4 -24.8 -25.5 0.99", "O 132 (Zn4) 2.65 -1.59 -2.01 -1.97 -2.09 0.77", "O 91 (Zn4, was Zn3) 2.68 2.77 2.43 2.36 2.55 0.74", "O 130 (Zn4) 2.76 -1.75 -1.83 -1.78 -1.86 0.79", "Zn 48 (4 O) 2.77 11.5 13.8 14.1 14.0 0.39", "O 139 (Zn4) 2.79 1.71 -1.86 -1.80 -1.89 0.84", "O 141 (Zn4) 3.04 -2.22 2.13 2.08 2.19 0.88", "O 81 (GaZn2) 3.23 3.77 -3.81 -3.55 -4.00 0.98", "O 127 (Zn4) 3.39 1.01 -1.31 -1.23 -1.35 0.75", "Zn 51 (4 O) 3.45 11.6 16.2 16.4 16.9 0.95", "Zn 30 (4 O) 3.49 19.8 19.4 19.8 19.7 0.96", "O 143 (Zn4) 3.50 0.93 -1.51 -1.45 -1.58 0.76", "Zn 25 (4 O) 3.54 16.7 16.3 16.7 16.5 0.47", "Zn 67 (5 O) 3.56 -27.6 -26.2 -26.6 -27.4 0.84", "Zn 55 (4 O) 3.59 11.6 -7.2 -7.3 -7.4 0.94", "O 76 (GaZn2) 3.60 4.39 -4.68 -4.47 -4.84 0.78", "Zn 29 (4 O) 3.96 -16.5 -17.9 -18.1 -19.0 0.83", "O 145 (GaZn3) 4.00 1.78 1.64 1.59 1.71 0.89"]}, "run_times": ["r²SCAN ground state, with core levels and field gradients, in VASP, 2 runs (150 to 151 atoms): 372 to 395 s each on 16 vCPUs (AMD EPYC).", "LAK ground state, with core levels and field gradients, in VASP (151 atoms): 401 s on 16 vCPUs (Intel Xeon).", "HSE06 ground state, with core levels and field gradients, in VASP (151 atoms): 2,219 s on 16 vCPUs (Intel Xeon)."]}